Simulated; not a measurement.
{"formula": "Ca3RhZn", "space_group": "Pmmn", "property": "relaxed structure and formation energy", "method": {"name": "r²SCAN", "program": "our DFT code", "known_error": "On alloys and other crystals with few anions or none in our tests, it missed measured formation enthalpies by 0.05 eV per atom and volumes by 1.5% on average. Its competing phases and elements may have used any of our builds. Put on one zero, their energies agreed within 0.13 meV per atom in nine of ten, but about one magnetic run in fifty ended in another state."}, "notes": ["A learned potential took the relaxation's first steps, and DFT finished it. No distortion of lower symmetry was looked for, except any that an order of spins or orbitals brings, so the crystal may be unstable against one.", "The hull is built from a list of measured and predicted phases of these elements, in the same method. Most of those were relaxed by a learned potential and then loosely by DFT, which in a few left the potential's cell as it was.", "In our tests the cohesive energies of 22 transition metals missed by 0.4 eV per atom on average, and a compound carries its elements' errors in proportion.", "The states at the Fermi level are averaged over about 0.1 eV.", "A label such as Ca1 counts that element's sites, in the structure's order.", "The formation energy is relative to fcc Ca, fcc Rh and hcp Zn.", "Our list of phases has no other structure of this formula, so none was compared."], "structure": {"origin_choice": 2, "cell": {"a": 4.34, "b": 9.223, "c": 6.618}, "sites": [["Ca", "2a", 0.25, 0.25, 0.2382], ["Ca", "4e", 0.25, 0.0543, 0.7788], ["Rh", "2b", 0.25, 0.75, 0.0545], ["Zn", "2b", 0.25, 0.75, 0.4264]], "relaxed_in": "r²SCAN", "before_relaxation": {"source": "a calculated one from the Alexandria database", "space_group": "Pmmn", "origin_choice": 2, "cell": {"a": 4.441, "b": 9.146, "c": 6.567}, "sites": [["Ca", "2a", 0.25, 0.25, 0.2469], ["Ca", "4e", 0.25, 0.0529, 0.7823], ["Rh", "2b", 0.25, 0.75, 0.0432], ["Zn", "2b", 0.25, 0.75, 0.4253]]}}, "values": {"formation_energy_eV_per_atom": -0.313, "energy_above_hull_meV_per_atom": 36, "cohesive_energy_eV_per_atom": 2.95, "band_gap_eV": 0.0, "states_at_fermi_level_per_eV_per_atom": 0.51, "unenhanced_sommerfeld_coefficient_mJ_per_K2_per_mol_of_atoms": 1.2, "density_g_per_cm3": 3.62, "volume_Å3_per_atom": 26.49, "magnetic_order": "none", "dimensions_of_bonding": 3, "is_polar": false, "nearest_neighbours_Å": {"Rh–Zn": 2.46, "Ca–Rh": 2.91}, "neighbours": {"Ca1": "2 Rh at 2.91 Å, 2 Zn at 3.10 Å and 6 Ca (2 at 3.54 and 4 at 3.55 Å)", "Ca2": "3 Rh (2 at 3.03 and 1 at 3.35 Å), 3 Zn (2 at 3.13 and 1 at 3.65 Å) and 6 Ca at 3.54 to 3.78 Å", "Rh": "1 Zn at 2.46 Å and 8 Ca (2 at 2.91, 4 at 3.03 and 2 at 3.35 Å)", "Zn": "1 Rh at 2.46 Å and 8 Ca (2 at 3.10, 4 at 3.13 and 2 at 3.65 Å)"}, "lowest_mixture_of_other_formulas": [{"formula": "Ca3RhZn2", "space_group": "Pnma", "share_of_atoms": 0.6, "formation_energy_eV_per_atom": -0.379, "structure_is_from": "Alexandria"}, {"formula": "Ca3Rh", "space_group": "Pnma", "share_of_atoms": 0.4, "formation_energy_eV_per_atom": -0.305, "structure_is_by_analogy": true}], "energy_above_that_mixture_meV_per_atom": 36}, "repeats": [{"of": "relaxation and ground state", "report": ["VASP relaxed Ca₃RhZn again in r²SCAN, from our DFT code's structure but with its own starting spins, with VASP's own PAW files and energies of the elements. Our DFT code's values are in brackets.", "It has space group Pmmn, with a = 4.339 Å (4.340 Å), b = 9.192 Å (9.223 Å), c = 6.616 Å (6.618 Å), and no atom shifted by more than 0.009 Å within the cell.", "Formation energy: −0.317 eV per atom (−0.313).", "Volume: 26.39 Å³ per atom (26.49).", "Gap: 0.00 eV (0.00)."], "run_times": {"this_calculation": ["The learned potential PET-OMat, finite-difference Hessian to precondition DFT's relaxation, 2 runs (10 atoms): 7 to 8 s each on 4 vCPUs (Intel Xeon)."]}}], "notes_on_the_results": {"notes": ["No lower state came from starting with parallel spins."]}, "run_times": {"relaxation_and_ground_state": ["The learned potential PET-MAD, first guess at the structure, which DFT may not use (10 atoms): 16 s on 4 vCPUs (Intel Xeon).", "Our DFT code, r²SCAN single point, 5 runs (10 atoms): from 7 s (120 k-points, light settings) to 19 s (36 k-points, spin-polarised) on 4 vCPUs (AMD EPYC), summing to 68 s.", "Our DFT code, r²SCAN relaxation, 2 runs (10 atoms, 5 steps): 15 s (144 k-points) and 19 s (360 k-points) on 16 vCPUs (AMD EPYC).", "Our DFT code, r²SCAN single point with band energies (10 atoms, 168 k-points, bands at 174 k-points): 20 s on 16 vCPUs (AMD EPYC).", "Together these used 20 vCPU-minutes."]}}